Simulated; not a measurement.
{"formula": "C32H34N2O2S2", "space_group": "P-1", "property": "spin–orbit splittings at the band edges", "method": {"name": "r²SCAN with spin–orbit coupling", "program": "dft", "known_error": "In our tests on 11 semiconductors with no atom heavier than tellurium, r²SCAN's split-off energies were typically 5% under the measured ones (in Carrier and Wei, arXiv:cond-mat/0403409), while its gaps are usually too narrow, and its spin splittings have had only one test against measurement (Sakano et al., arXiv:1205.3005)."}, "notes": ["The bands, and so the gap, were made self-consistent with spin–orbit coupling, with no atom moved.", "The crystal has an inversion, which with time reversal keeps every level twofold, so no band's spins are split.", "Coordinates of k are in the reciprocal axes of the conventional cell."], "caution": "The crystal's structure or ground state is in some doubt; see the notes after the results.", "structure": {"cell": {"a": 5.059, "b": 8.19, "c": 15.51, "alpha": 83.22, "beta": 89.45, "gamma": 85.18}, "sites": [["C", "2i", 0.0478, 0.2015, 0.2791], ["C", "2i", 0.0878, 0.4877, 0.534], ["C", "2i", 0.07, 0.3533, 0.2284], ["C", "2i", 0.1114, 0.3307, 0.5946], ["C", "2i", 0.2046, 0.1538, 0.352], ["C", "2i", 0.2081, 0.6762, 0.0275], ["C", "2i", 0.2616, 0.9288, 0.9195], ["C", "2i", 0.2461, 0.4614, 0.2508], ["C", "2i", 0.2959, 0.1655, 0.7973], ["C", "2i", 0.2777, 0.5859, 0.5639], ["C", "2i", 0.3839, 0.7605, 0.9588], ["C", "2i", 0.4035, 0.498, 0.6363], ["C", "2i", 0.3861, 0.2603, 0.3742], ["C", "2i", 0.4251, 0.201, 0.7087], ["C", "2i", 0.4266, 1.0062, 0.8455], ["C", "2i", 0.4058, 0.4173, 0.3249], ["H", "2i", 0.0546, 0.6128, 0.8286], ["H", "2i", 0.0962, 0.88, 0.7378], ["H", "2i", 0.0166, 0.6568, 0], ["H", "2i", 0.063, 0.9145, 0.895], ["H", "2i", 0.0848, 0.1524, 0.7872], ["H", "2i", 0.1821, 0.0371, 0.3908], ["H", "2i", 0.1682, 0.7519, 0.0805], ["H", "2i", 0.2322, 1.0111, 0.9702], ["H", "2i", 0.2601, 0.5792, 0.2119], ["H", "2i", 0.3063, 0.2696, 0.8352], ["H", "2i", 0.2988, 0.556, 0.0554], ["H", "2i", 0.4236, 0.6826, 0.9065], ["H", "2i", 0.4072, 0.0958, 0.6724], ["H", "2i", 0.3631, 0.7852, 0.2858], ["H", "2i", 0.3784, 0.9714, 0.1301], ["H", "2i", 0.4679, 0.916, 0.7992], ["H", "2i", 0.4221, 0.2261, 0.0132], ["O", "2i", 0.0121, 0.7909, 0.4071], ["N", "2i", 0.305, 0.3447, 0.655], ["S", "2i", 0.3964, 0.7781, 0.5382]], "relaxed_in": "r²SCAN+rVV10", "starting_structure": "a measured one from the Crystallography Open Database"}, "values": {"r²SCAN_gap_without_the_coupling_eV": 0.66, "r²SCAN_gap_with_the_coupling_eV": 0.66, "valence_top_at": "zone-boundary point k = (0, 0.5, 0)", "conduction_bottom_at": "zone-boundary point k = (0.5, 0.5, 0.5)", "valence_spin_splitting_meV": 0, "valence_spin_splitting_coefficient_α_eV_Å": 0, "conduction_spin_splitting_meV": 0, "conduction_spin_splitting_coefficient_α_eV_Å": 0}, "ground_state": {"method": "r²SCAN+rVV10", "program": "dft", "energy_above_hull_meV_per_atom": 140, "magnetic_order": "none"}, "notes_on_the_results": {"notes": ["Without the coupling, neither edge is a threefold level that lies clear of the other bands, so no split-off energy is given.", "The remaining notes are on the crystal's structure and ground state.", "Its volume ends 6% smaller than in the measured structure from which it began. The calculation leaves out thermal and zero-point expansion.", "In our tests on crystals of molecules, so narrow a gap in r²SCAN+rVV10 was typically 25 to 40% narrower than HSE06's, which may itself be too narrow."]}, "run_times": {"this_property": ["r²SCAN single point, 2 runs (72 atoms): 11 s (18 k-points) and 40 s (64 k-points) on 16 vCPUs (Intel Xeon).", "r²SCAN single point with band energies, 2 runs (72 atoms, 36 k-points): 37 s (bands at 66 k-points) and 45 s (bands at 154 k-points) on 16 vCPUs (Intel Xeon).", "r²SCAN+SOC single point with band energies (72 atoms, 30 k-points, with a search for the band edges over many further k-points): 97 s on 16 vCPUs (Intel Xeon).", "Together these used 61 vCPU-minutes."]}}